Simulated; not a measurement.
{"formula": "BaSn4Te5", "space_group": "Immm", "property": "dielectric response", "method": {"name": "r²SCAN perturbation theory for the field, and r²SCAN+rVV10 finite displacements for the vibrations, at 0 K", "program": "dft", "known_error": "In our tests against measurements, in r²SCAN, electronic permittivities of main-group and closed-shell compounds were typically 4% too high (65 crystals)."}, "notes": ["In our tests on crystals that have gaps under 1.5 eV and no Pb or Bi, the electronic permittivity was up to 40% off.", "The indices and the reflectance, at normal incidence, hold well below the gap and above the vibrations, and the polarisability is by Clausius and Mossotti's relation. A single permittivity is a mean over directions, and the single index and the reflectance follow from the mean electronic permittivity. The principal indices are listed lowest first, and the birefringence is their spread.", "Tensors have x along a and y in the plane of a and b, and a Born tensor is that of the atom at its site's listed position, with a row for each direction of the field. An element's sites are numbered in the structure's order.", "The listed frequencies are harmonic, at Γ and transverse, with each degenerate set given once, and a negative one is imaginary. Stability away from Γ wasn't calculated.", "The values leave out spin–orbit coupling.", "The remaining notes are on the crystal's structure and ground state.", "Without spin–orbit coupling, a narrow gap in r²SCAN+rVV10 of a compound of Sb, Te, Hg or Tl can be too wide as well as too narrow.", "With spin–orbit coupling a gap in r²SCAN+rVV10 is usually too narrow, so it needn't be nearer the real one than the gap without."], "caution": "Some of these results are doubtful; see the notes after them.", "values": {"static_permittivity": null, "electronic_permittivity": 26.3, "ionic_permittivity": null, "refractive_index": 5.13, "principal_refractive_indices": [4.702, 5.04, 5.602], "birefringence": 0.9, "reflectance_below_the_gap": 0.454, "electronic_polarisability_Å3_per_formula_unit": 73.0, "static_permittivity_tensor": null, "electronic_permittivity_tensor": [[25.4, 0, 0], [0, 31.4, 0], [0, 0, 22.1]], "born_charges_e": [{"site": "Ba", "mean": 2.3, "tensor": [[1.68, 0, 0], [0, 1.57, 0], [0, 0, 3.64]]}, {"site": "Sn1", "mean": 5.79, "tensor": [[6.36, 0, 0], [0, 6.5, 0], [0, 0, 4.52]]}, {"site": "Sn2", "mean": 6.55, "tensor": [[6.9, 0, 0], [0, 6.5, 0], [0, 0, 6.25]]}, {"site": "Te1", "mean": -4.89, "tensor": [[-6.34, 0, 0], [0, -1.78, 0], [0, 0, -6.54]]}, {"site": "Te2", "mean": -5.13, "tensor": [[-4.57, 0, 0], [0, -6.47, 0], [0, 0, -4.35]]}, {"site": "Te3", "mean": -5.92, "tensor": [[-6.36, 0, 0], [0, -6.42, 0], [0, 0, -4.97]]}], "infrared_active_frequencies_cm-1": [-51, -31, -2, 29, 36, 42, 56, 56, 57, 86, 91, 106, 116, 118, 167], "permittivity_that_each_adds": null, "other_optical_frequencies_cm-1": [-28, 12, 35, 41, 54, 59, 65, 79, 83, 100, 101, 130], "highest_polar_longitudinal_frequency_cm-1": 169}, "structure": {"cell": {"a": 4.562, "b": 6.501, "c": 23.077}, "sites": [["Ba", "2a", 0, 0, 0], ["Sn", "4i", 0, 0, 0.2038], ["Sn", "4i", 0, 0, 0.3976], ["Te", "2d", 0.5, 0, 0.5], ["Te", "4j", 0.5, 0, 0.1108], ["Te", "4j", 0.5, 0, 0.3025]], "relaxed_in": "r²SCAN+rVV10", "starting_structure": "a calculated one from the Alexandria database"}, "ground_state": {"method": "r²SCAN+rVV10", "program": "dft", "energy_above_hull_meV_per_atom": 51, "magnetic_order": "none"}, "notes_on_the_results": {"notes": ["The least direct gap is only 0.59 eV in r²SCAN+rVV10, whose gaps are usually too narrow, so the electronic permittivity and the figures that grow with it may be too large. In our tests r²SCAN's ε∞ was 7% above measurement in GaAs, but 29% in Cu₂O, whose band edge has d states.", "The static permittivity is too unsure to count as a result. A vibration at Γ is imaginary, at 51i cm⁻¹, so in r²SCAN+rVV10 the crystal would distort, unless zero-point motion or heat holds it. The ions' response holds only at a minimum. Moving the atoms along the vibration at 51i cm⁻¹ would lower the space group to Imm2. From the electrons and the real vibrations alone, the static permittivity would be 33.4 along a, 32.6 along b and 294 along c, with a mean of 120. That leaves out a polar vibration that came out imaginary or at zero, so a real crystal's value may be far higher for a field along that vibration's dipole.", "The lowest optical vibration's kinetic energy is 52% Te and 47% Sn, and the highest one's 53% Te and 46% Ba.", "By site, the lowest vibration's kinetic energy is 37% Sn2, 35% Te2, 16% Te3 and 10% Sn1.", "The structure's symmetry forbids piezoelectricity."]}, "run_times": {"this_property": ["r²SCAN+rVV10 finite-difference Γ-point phonons with their ground state (10 atoms, 120 k-points): 3.2 min on 16 vCPUs (Intel Xeon).", "r²SCAN DFPT permittivity and Born charges with their ground state (10 atoms, 120 k-points, 540-point k-mesh for the density and further k-points of its own for the field's response): 5.9 min on 16 vCPUs (AMD EPYC).", "Together these used 2.4 vCPU-hours."]}}